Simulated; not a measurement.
{"formula": "BaIr2Al9", "space_group": "P6/mmm", "property": "plasma frequency and Fermi velocity", "method": {"name": "r²SCAN", "program": "The DFT code and BoltzTraP2 26.3.1", "known_error": "In our tests on 28 metals, its plasma frequencies missed the measured ones by 13% in the median and were mostly too high, most of all in the magnets Fe and FeSn, at 1.7 and 2.6 times the measured."}, "notes": ["BoltzTraP2 interpolated the bands from 228 irreducible k-points. The sums over the Fermi surface are at 300 K, without spin–orbit coupling. The plasma frequency is Drude's, unscreened. All electrons are taken to have one mean free path λ, which isn't calculated. Correlations that make electrons heavier are left out."], "structure": {"cell": {"a": 8.137, "c": 4.065}, "sites": [["Ba", "1a", 0, 0, 0], ["Ir", "2c", "1/3", "2/3", 0], ["Al", "3f", 0.5, 0, 0], ["Al", "6m", 0.2136, 0.4272, 0.5]], "relaxed_in": "r²SCAN", "starting_structure": "a calculated one from the Open Quantum Materials Database"}, "values": {"plasma_frequency_eV": 3.27, "rms_fermi_velocity_1e5_m_per_s": 8.0, "resistivity_times_mean_free_path_1e-16_ohm_m2": 37.5, "lowest_plasma_frequency_eV": 2.78, "highest_plasma_frequency_eV": 4.07, "resistivity_times_mean_free_path_along_best_axis_1e-16_ohm_m2": 26.0, "resistivity_times_mean_free_path_along_worst_axis_1e-16_ohm_m2": 48.1}, "ground_state": {"method": "r²SCAN", "program": "dft", "energy_above_hull_meV_per_atom": 0, "magnetic_order": "none"}, "notes_on_the_results": {"notes": ["The plasma frequency is 2.78 eV in the ab plane and 4.07 along c, with a root mean square of 3.27. On their own k-mesh, these sums have 0.12 states per eV and atom at the Fermi level.", "The resistivity times λ is 48.1 × 10⁻¹⁶ Ω m² in the ab plane and 26.0 along c, with a harmonic mean of 37.5."]}, "run_times": {"this_property": ["r²SCAN single point with band energies (12 atoms, 250 k-points, bands at 49 k-points): 19 s on 4 vCPUs (AMD EPYC).", "r²SCAN single point with band energies, 4 runs (12 atoms, 250 k-points): from 8 s (bands at 90 k-points) to 12 s (bands at 320 k-points) on 16 vCPUs (AMD EPYC), summing to 41 s.", "BoltzTraP2, band interpolation and Boltzmann transport, 3 runs (12 atoms, 5 bands): from 7 s (49 irreducible k-points) to 8 s (228 irreducible k-points) on 4 vCPUs (AMD EPYC), summing to 22 s.", "Together these used 14 vCPU-minutes."]}}